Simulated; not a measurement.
{"formula": "BaLaBS4", "space_group": "P2_1/m", "property": "infrared spectrum", "method": {"name": "r²SCAN, from the harmonic vibrations at Γ and the Born charges", "program": "dft", "known_error": "In our tests of r²SCAN on 200 measured infrared and Raman lines of 41 crystals, half of the frequencies were within 1.6% and nine in ten within 7%, soft ones worst, but no intensity was compared with a measurement."}, "notes": ["By symmetry, the optical modes are 13Ag + 8Bg, seen in Raman spectra alone; and 7Au + 11Bu, seen in infrared spectra alone.", "Only a few kinds of bond are examined in naming a mode's motion, so it may also stretch others.", "The lines are at their harmonic, transverse frequencies. Stability away from Γ wasn't calculated. Intensities are areas, averaged over directions and for a mole of the formula as it's written. A relative one has the largest as 100, and is null where symmetry forbids the line. Brackets give the direction of the field that is absorbed. Only the main shares of the kinetic energy are given.", "The remaining notes are on the crystal's structure and ground state.", "The gap in r²SCAN is typically 20 to 30% too narrow, by our tests."], "caution": "Some of these results are doubtful; see the notes after them.", "structure": {"cell": {"a": 6.136, "b": 6.484, "c": 8.634, "beta": 108.96}, "sites": [["Ba", "2e", 0.2011, 0.25, 0.4206], ["La", "2e", 0.281, 0.25, 0.9552], ["B", "2e", 0.6961, 0.25, 0.7986], ["S", "2e", 0.8564, 0.25, 0.0383], ["S", "2e", 0.8943, 0.25, 0.6622], ["S", "4f", 0.4991, 0.509, 0.2482]], "relaxed_in": "r²SCAN", "starting_structure": "a calculated one from the Alexandria database"}, "values": {"infrared_active_lines": 18, "strongest_line_cm-1": 146, "its_intensity_km_per_mol": 501, "total_intensity_km_per_mol": 2908, "highest_polar_longitudinal_frequency_cm-1": 652, "lines": [{"frequency_cm-1": 47, "symmetry": "Au (∥ b)", "relative_intensity": 36, "raman_active": false, "kinetic_energy": "S 60%, La 37%", "motion": "stretches La–S"}, {"frequency_cm-1": 56, "symmetry": "Ag", "relative_intensity": null, "raman_active": true, "kinetic_energy": "Ba 81%"}, {"frequency_cm-1": 65, "symmetry": "Bu (⊥ b)", "relative_intensity": 6, "raman_active": false, "kinetic_energy": "Ba 65%, La 26%"}, {"frequency_cm-1": 68, "symmetry": "Bg", "relative_intensity": null, "raman_active": true, "kinetic_energy": "La 50%, Ba 34%, S 16%", "motion": "stretches La–S"}, {"frequency_cm-1": 75, "symmetry": "Au (∥ b)", "relative_intensity": 10, "raman_active": false, "kinetic_energy": "Ba 60%, S 21%, La 19%"}, {"frequency_cm-1": 85, "symmetry": "Ag", "relative_intensity": null, "raman_active": true, "kinetic_energy": "Ba 78%, La 17%"}, {"frequency_cm-1": 92, "symmetry": "Bg", "relative_intensity": null, "raman_active": true, "kinetic_energy": "Ba 61%, La 25%"}, {"frequency_cm-1": 100, "symmetry": "Ag", "relative_intensity": null, "raman_active": true, "kinetic_energy": "La 64%, Ba 19%"}, {"frequency_cm-1": 104, "symmetry": "Ag", "relative_intensity": null, "raman_active": true, "kinetic_energy": "La 70%, Ba 16%"}, {"frequency_cm-1": 118, "symmetry": "Bu (⊥ b)", "relative_intensity": 33, "raman_active": false, "kinetic_energy": "Ba 64%, S 18%, La 16%"}, {"frequency_cm-1": 133, "symmetry": "Bg", "relative_intensity": null, "raman_active": true, "kinetic_energy": "S 87%", "motion": "shifts BS₄ groups"}, {"frequency_cm-1": 146, "symmetry": "Bu (⊥ b)", "relative_intensity": 100, "raman_active": false, "kinetic_energy": "S 57%, La 35%", "motion": "shifts BS₄ groups"}, {"frequency_cm-1": 150, "symmetry": "Au (∥ b)", "relative_intensity": 8, "raman_active": false, "kinetic_energy": "S 94%", "motion": "turns BS₄ groups"}, {"frequency_cm-1": 150, "symmetry": "Bg", "relative_intensity": null, "raman_active": true, "kinetic_energy": "S 79%, La 19%", "motion": "turns BS₄ groups"}, {"frequency_cm-1": 151, "symmetry": "Ag", "relative_intensity": null, "raman_active": true, "kinetic_energy": "S 78%", "motion": "shifts BS₄ groups"}, {"frequency_cm-1": 171, "symmetry": "Ag", "relative_intensity": null, "raman_active": true, "kinetic_energy": "S 80%", "motion": "stretches La–S"}, {"frequency_cm-1": 176, "symmetry": "Au (∥ b)", "relative_intensity": 37, "raman_active": false, "kinetic_energy": "S 86%", "motion": "turns BS₄ groups"}, {"frequency_cm-1": 177, "symmetry": "Bu (⊥ b)", "relative_intensity": 49, "raman_active": false, "kinetic_energy": "S 50%, La 43%", "motion": "stretches La–S"}, {"frequency_cm-1": 178, "symmetry": "Bg", "relative_intensity": null, "raman_active": true, "kinetic_energy": "S 98%", "motion": "turns BS₄ groups"}, {"frequency_cm-1": 193, "symmetry": "Bu (⊥ b)", "relative_intensity": 2, "raman_active": false, "kinetic_energy": "S 90%", "motion": "turns BS₄ groups"}, {"frequency_cm-1": 195, "symmetry": "Ag", "relative_intensity": null, "raman_active": true, "kinetic_energy": "S 89%", "motion": "stretches La–S"}, {"frequency_cm-1": 232, "symmetry": "Au (∥ b)", "relative_intensity": 0, "raman_active": false, "kinetic_energy": "S 100%", "motion": "bends BS₄ groups"}, {"frequency_cm-1": 245, "symmetry": "Bg", "relative_intensity": null, "raman_active": true, "kinetic_energy": "S 97%", "motion": "bends BS₄ groups"}, {"frequency_cm-1": 250, "symmetry": "Ag", "relative_intensity": null, "raman_active": true, "kinetic_energy": "S 93%", "motion": "bends BS₄ groups"}, {"frequency_cm-1": 260, "symmetry": "Bg", "relative_intensity": null, "raman_active": true, "kinetic_energy": "S 96%", "motion": "bends BS₄ groups"}, {"frequency_cm-1": 260, "symmetry": "Au (∥ b)", "relative_intensity": 7, "raman_active": false, "kinetic_energy": "S 95%", "motion": "bends BS₄ groups"}, {"frequency_cm-1": 261, "symmetry": "Bu (⊥ b)", "relative_intensity": 9, "raman_active": false, "kinetic_energy": "S 98%", "motion": "bends BS₄ groups"}, {"frequency_cm-1": 298, "symmetry": "Bu (⊥ b)", "relative_intensity": 6, "raman_active": false, "kinetic_energy": "S 96%", "motion": "bends BS₄ groups"}, {"frequency_cm-1": 301, "symmetry": "Ag", "relative_intensity": null, "raman_active": true, "kinetic_energy": "S 97%", "motion": "bends BS₄ groups"}, {"frequency_cm-1": 310, "symmetry": "Ag", "relative_intensity": null, "raman_active": true, "kinetic_energy": "S 100%", "motion": "bends BS₄ groups"}, {"frequency_cm-1": 320, "symmetry": "Bu (⊥ b)", "relative_intensity": 6, "raman_active": false, "kinetic_energy": "S 97%", "motion": "bends BS₄ groups"}, {"frequency_cm-1": 385, "symmetry": "Bu (⊥ b)", "relative_intensity": 9, "raman_active": false, "kinetic_energy": "S 98%", "motion": "stretches B–S symmetrically"}, {"frequency_cm-1": 387, "symmetry": "Ag", "relative_intensity": null, "raman_active": true, "kinetic_energy": "S 98%", "motion": "stretches B–S symmetrically"}, {"frequency_cm-1": 552, "symmetry": "Ag", "relative_intensity": null, "raman_active": true, "kinetic_energy": "B 86%", "motion": "stretches B–S antisymmetrically"}, {"frequency_cm-1": 567, "symmetry": "Bu (⊥ b)", "relative_intensity": 87, "raman_active": false, "kinetic_energy": "B 86%", "motion": "stretches B–S antisymmetrically"}, {"frequency_cm-1": 622, "symmetry": "Bg", "relative_intensity": null, "raman_active": true, "kinetic_energy": "B 86%", "motion": "stretches B–S antisymmetrically"}, {"frequency_cm-1": 622, "symmetry": "Ag", "relative_intensity": null, "raman_active": true, "kinetic_energy": "B 89%", "motion": "stretches B–S antisymmetrically"}, {"frequency_cm-1": 626, "symmetry": "Au (∥ b)", "relative_intensity": 82, "raman_active": false, "kinetic_energy": "B 87%", "motion": "stretches B–S antisymmetrically"}, {"frequency_cm-1": 629, "symmetry": "Bu (⊥ b)", "relative_intensity": 96, "raman_active": false, "kinetic_energy": "B 88%", "motion": "stretches B–S antisymmetrically"}]}, "ground_state": {"method": "r²SCAN", "program": "dft", "energy_above_hull_meV_per_atom": 0, "magnetic_order": "none"}, "notes_on_the_results": {"notes": ["The second strongest line, at 629 cm⁻¹, is 96% as strong as the strongest, so a small error could make them change places.", "The Born charges, as means over directions and each element's atoms, are 2.98 for Ba, 3.85 for La, 1.62 for B and −2.11 for S. A line's dipole needn't follow from the mean Born charges, since their principal values run from 2.56 to 3.68 for Ba, from 3.09 to 4.58 for La, from 1.35 to 1.94 for B and from −2.77 to −1.61 for S."]}, "run_times": {"this_property": ["r²SCAN DFPT Γ-point phonons, permittivity and Born charges with their ground state (14 atoms, 54 k-points, further k-points of its own for the field's response): 42 s on 16 vCPUs (AMD EPYC).", "r²SCAN DFPT Γ-point phonons with their ground state (14 atoms, 200 k-points): 66 s on 16 vCPUs (AMD EPYC).", "Together these used 29 vCPU-minutes."]}}